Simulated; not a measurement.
{"formula": "Na4CrO5", "space_group": "I4", "property": "band gap", "method": {"name": "HSE06, without phonons or spin–orbit coupling, but for the values that name the coupling", "program": "dft", "known_error": "We have no test on chromates, and in our tests on 35 oxides of other early transition metals with wide gaps, HSE06 lay 1.0 eV above the measured edge of absorption on average."}, "notes": ["The chromate ion also absorbs light below this gap, by an excitation within the ion, so the gap is no edge of absorption.", "HSE06's band edges were sought on its k-mesh, at points where the ground state's bands lie at or near their edges, and where its own levels pointed to a narrower gap. So a place that symmetry doesn't fix is usually taken from those bands, and is only rough.", "Coordinates of k are in the reciprocal axes of the conventional cell."], "values": {"band_gap_eV": 2.58, "gap_type": "indirect", "valence_top_at": "zone-boundary point k = (1, 0, 0)", "conduction_bottom_at": "zone-boundary point k = (0.5, 0, 0.5)", "least_direct_gap_eV": 2.63, "least_direct_gap_at": "near k = (0.8, 0.2, 0)", "band_gap_with_spin_orbit_eV": 2.58}, "structure": {"cell": {"a": 6.995, "c": 4.851}, "sites": [["Na", "8c", 0.0963, 0.3003, 0], ["Cr", "2a", 0, 0, 0.4412], ["O", "2a", 0, 0, 0.0984], ["O", "8c", 0.0758, 0.2381, 0.5214]], "relaxed_in": "r²SCAN", "starting_structure": "a calculated one from the Alexandria database"}, "ground_state": {"method": "r²SCAN", "program": "dft", "energy_above_hull_meV_per_atom": 34, "band_gap_eV": 1.36, "magnetic_order": "none"}, "notes_on_the_results": {"notes": ["Spin–orbit coupling doesn't change the gap in r²SCAN on this structure, and so is taken not to change HSE06's."]}, "run_times": {"this_property": ["HSE06 single point with band energies (10 atoms, 6×6×6 k-mesh, bands at 2 k-points): 17 s on 16 vCPUs (AMD EPYC).", "r²SCAN+SOC single point with band energies (10 atoms, 96 k-points, with a search for the band edges over many further k-points): 11 s on 16 vCPUs (Intel Xeon).", "Together these used 7.5 vCPU-minutes.", "Of these, the runs added for a study of the band edges with spin–orbit coupling (methods run: r²SCAN+SOC) used 2.9 vCPU-minutes.", "A calculation may also rest on runs that weren't added for it."]}}